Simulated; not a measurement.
{"formula": "Hf3TiRu4", "space_group": "Pmmm", "property": "Mössbauer parameters", "of": {"nucleus": "99Ru"}, "method": {"name": "r²SCAN", "program": "dft", "known_error": "In our tests its isomer shifts missed 11 measured ones by 0.06 mm/s on average, of a range of 1.9."}, "notes": ["The parameters are for atoms at rest. Velocities are for the γ ray of 89.4 keV. The coupling is eQVzz, for the excited level's tabulated quadrupole moment Q of +231 mb (Stone, IAEA, INDC(NDS)-0833, 2021). A site's number counts its element's sites in the structure's order.", "The isomer shift is against Ru metal, from the density at the nucleus by a straight line that is fitted to the measured shifts of 11 sites. Four of those are complex ions, which we calculated in salts of our own choice. We haven't compared this nucleus's calculated couplings with measured ones.", "Spin–orbit coupling is left out, which can move the gradients at and beside Hf. In our tests it moved some heavy elements' by next to nothing, and Bi's in Bi₂Se₃ by over half."], "values": {"sites": {"Ru1": {"isomer_shift_mm_per_s": -0.08, "quadrupole_coupling_mm_per_s": -0.09, "Vzz_1e21_V_per_m2": -1.13, "asymmetry": 0.8, "Vzz_axis": "along a"}, "Ru2": {"isomer_shift_mm_per_s": -0.07, "quadrupole_coupling_mm_per_s": -0.2, "Vzz_1e21_V_per_m2": -2.6, "asymmetry": 0.35, "Vzz_axis": "along b"}, "Ru3": {"isomer_shift_mm_per_s": -0.07, "quadrupole_coupling_mm_per_s": -0.04, "Vzz_1e21_V_per_m2": -0.55, "asymmetry": 0.07, "Vzz_axis": "along c"}}, "mean_isomer_shift_mm_per_s": -0.07}, "structure": {"cell": {"a": 3.198, "b": 4.517, "c": 9.014}, "sites": [["Hf", "1a", 0, 0, 0], ["Hf", "2r", 0, 0.5, 0.255], ["Ti", "1c", 0, 0, 0.5], ["Ru", "1f", 0.5, 0.5, 0], ["Ru", "1h", 0.5, 0.5, 0.5], ["Ru", "2s", 0.5, 0, 0.2573]], "relaxed_in": "r²SCAN", "starting_structure": "a calculated one from the Alexandria database"}, "ground_state": {"method": "r²SCAN", "program": "dft", "energy_above_hull_meV_per_atom": 25, "magnetic_order": "none"}, "notes_on_the_results": {"notes": ["At Ru1, a coarser mesh of k-points changes the quadrupole coupling by 0.01 mm/s.", "At Ru3, a coarser mesh of k-points changes the quadrupole coupling by 0.01 mm/s.", "By Löwdin's projections, Ru1's d orbitals hold 7.42 electrons, and dxy + dx²−y² − (dxz + dyz)/2 − dz² is −0.01, with z along the axis of Vzz; Ru2's d orbitals hold 7.42 electrons, and dxy + dx²−y² − (dxz + dyz)/2 − dz² is +0.02, with z along the axis of Vzz; Ru3's d orbitals hold 7.42 electrons, and dxy + dx²−y² − (dxz + dyz)/2 − dz² is +0.01, with z along the axis of Vzz. These counts move charge from anions to cations, so they compare only between sites with like neighbours, and to about 0.03 electron. A positive imbalance makes Vzz more positive, but uneven p orbitals, which aren't counted, often outweigh it."]}, "run_times": {"this_property": ["r²SCAN single point with electric field gradients, 2 runs (8 atoms): 19 s (1,400 k-points) and 31 s (3,080 k-points) on 16 vCPUs (AMD EPYC).", "r²SCAN single point (8 atoms, 640 k-points): 43 s on 4 vCPUs (AMD EPYC).", "Together these used 16 vCPU-minutes."]}}